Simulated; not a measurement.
{"formula": "LiMgInF6", "space_group": "P4_2nm", "property": "refractive index and optical absorption", "method": {"name": "r²SCAN by independent particles, moved to HSE06's gap, without excitons, local fields, phonons or spin–orbit coupling", "program": "dft", "known_error": "In our tests on 54 crystals with direct gaps over 1.2 eV, it missed the refractive index measured below the gap by 3% on average, while Abbe numbers were about a quarter too high, and absorption near the edge was often only half the measured."}, "notes": ["The onsets rest on HSE06's gap, which is too narrow in such halides, and leave out excitons, which lower a real edge and so take back part of that error. In our tests on five, that gap lay from 1.5 eV under the measured edge of absorption to 0.3 above it.", "The remaining notes are on the crystal's structure and ground state.", "The gap of a halide in r²SCAN is typically 25 to 35% too narrow, by our tests."], "structure": {"cell": {"a": 4.741, "c": 9.365}, "sites": [["Li", "2a", 0, 0, 0], ["Mg", "2a", 0, 0, 0.3309], ["In", "2a", 0, 0, 0.6661], ["F", "4c", 0.1906, 0.1906, 0.1693], ["F", "4c", 0.1963, 0.1963, 0.4927], ["F", "4c", 0.2041, 0.2041, 0.8331]], "relaxed_in": "r²SCAN", "starting_structure": "a calculated one from the Alexandria database"}, "values": {"refractive_index_at_long_wavelengths": 1.43, "electronic_permittivity": 2.05, "refractive_index_at_589_nm": 1.44, "refractive_index_at_589_nm_by_polarisation": {"across c": 1.43, "along c": 1.45}, "birefringence_at_long_wavelengths": 0.023, "birefringence_at_589_nm": 0.023, "abbe_number": 95, "onset_of_direct_absorption_at_1_per_μm_eV": 7.95, "onset_above_band_gap_eV": 0.33, "onset_of_direct_absorption_at_10_per_μm_eV": 8.38, "direct_absorption_at_589_nm_per_μm": 0, "efficiency_of_an_ideal_solar_cell_0.5_μm_thick_by_direct_absorption_percent": 0.0}, "ground_state": {"method": "r²SCAN", "program": "dft", "energy_above_hull_meV_per_atom": 11, "magnetic_order": "none"}, "notes_on_the_results": {"notes": ["Every transition is moved up by 1.49 eV, which makes the least direct gap 7.63 eV, as in HSE06. That is also its band gap.", "The transition across r²SCAN's least direct gap, at Γ, is forbidden or nearly so: its Kane energy 2|p|²/m is under 0.01 eV. The first transition at that point whose mean Kane energy is 1 eV or more lies 0.33 eV higher.", "Direct absorption that is under 1 per μm, but can still matter in a thick piece, begins at the least direct gap of 7.63 eV.", "Some polarisation reaches 1 per μm at 7.94 eV, and at 8.32 eV all of them do, a spread of 0.37 eV. By axis, it is first reached at 7.94 eV across c and 8.32 eV along c.", "Up to 15 eV, the mean ε₂, smoothed by 0.1 eV, has peaks of 1.1 at 9.6 eV, 0.92 at 10.9 eV, 1.5 at 12.7 eV and 1.4 at 14.1 eV.", "The remaining notes are on the crystal's structure and ground state.", "The crystal lies 11 meV per atom above another structure of this formula, one from our own calculations in space group P312."]}, "run_times": {"this_property": ["HSE06 single point (18 atoms, 32 k-points): 12 s on 16 vCPUs (AMD EPYC).", "r²SCAN single point with independent-particle optics (18 atoms, 72 k-points, 120 bands, k·p interpolation between the k-points): 49 s on 4 vCPUs (AMD EPYC).", "r²SCAN single point with independent-particle optics (18 atoms, 72 k-points, 1 k-point for the optics, 35 empty bands): 19 s on 4 vCPUs (AMD EPYC).", "Together these used 7.7 vCPU-minutes."]}}